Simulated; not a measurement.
{"formula": "Ti10CuSn7", "space_group": "P-31m", "property": "electric field gradients and quadrupole couplings", "method": {"name": "r²SCAN", "program": "dft", "known_error": "In our tests on 74 crystals, none a known magnet or with a U, 83 quadrupole couplings lay typically 10% from the measured ones, but small ones can be far off, and in four salts with nearly degenerate d orbitals Fe's Mössbauer splittings were mostly 1.6 to 3 times too large."}, "notes": ["The gradients are for atoms at rest. Vzz is the tensor's principal value of largest size. A coupling is the size of eQVzz/h, for the isotope's tabulated quadrupole moment Q (Stone, IAEA, INDC(NDS)-0833, 2021). A site's number counts its element's sites in the structure's order.", "Spin–orbit coupling is left out, which can move the gradients at and beside Sn. In our tests it moved some heavy elements' by next to nothing, and Bi's in Bi₂Se₃ by over half."], "caution": "Some of these results are doubtful; see the notes after them.", "values": {"sites": {"Ti1": {"Vzz_1e21_V_per_m2": -1.82, "asymmetry": 0.0, "isotope": "49Ti", "quadrupole_coupling_size_MHz": 10.9, "highest_NQR_line_MHz": 2.33}, "Ti2": {"Vzz_1e21_V_per_m2": -1.79, "asymmetry": 0.0, "isotope": "49Ti", "quadrupole_coupling_size_MHz": 10.7, "highest_NQR_line_MHz": 2.29}, "Ti3": {"Vzz_1e21_V_per_m2": -0.87, "asymmetry": 0.49, "isotope": "49Ti", "quadrupole_coupling_size_MHz": 5.21, "highest_NQR_line_MHz": 1.09}, "Cu": {"Vzz_1e21_V_per_m2": -0.81, "asymmetry": 0.0, "Vzz_axis": "along c (towards a neighbouring Sn)", "isotope": "63Cu", "quadrupole_coupling_size_MHz": 4.33, "highest_NQR_line_MHz": 2.16}, "Sn1": {"Vzz_1e21_V_per_m2": 4.3, "asymmetry": 0.0}, "Sn2": {"Vzz_1e21_V_per_m2": -8.29, "asymmetry": 0.96}}}, "structure": {"cell": {"a": 8.256, "c": 5.593}, "sites": [["Ti", "2c", "1/3", "2/3", 0], ["Ti", "2d", "1/3", "2/3", 0.5], ["Ti", "6k", 0.2744, 0, 0.2385], ["Cu", "1a", 0, 0, 0], ["Sn", "1b", 0, 0, 0.5], ["Sn", "6k", 0.3855, 0, 0.7471]], "relaxed_in": "r²SCAN", "starting_structure": "a guess, made by putting other elements into another crystal's structure, and relaxing or resizing it with learned potentials"}, "ground_state": {"method": "r²SCAN", "program": "dft", "energy_above_hull_meV_per_atom": 0, "magnetic_order": "antiferromagnetic", "kind_of_order_is_decided_in_this_method": false}, "notes_on_the_results": {"notes": ["By Löwdin's projections, Cu's d orbitals hold 9.68 electrons, and dxy + dx²−y² − (dxz + dyz)/2 − dz² is +0.01, with z along the axis of Vzz. These counts move charge from anions to cations, so they compare only between sites with like neighbours, and to about 0.03 electron. A positive imbalance makes Vzz more positive, but uneven p orbitals, which aren't counted, often outweigh it.", "At Ti1, Ti2, Ti3, Sn1 and Sn2, a coarser mesh of k-points may change the gradient by up to a quarter, or by 0.04 × 10²¹ V/m² where it is small.", "The gradients are those of the magnetic state, whose order, uneven filling of the orbitals or slight distortion can give a site a gradient or an asymmetry that the structure's symmetry forbids. Where it makes a site's atoms differ, the largest is given. Vzz runs from −0.87 to −0.76 at Ti3 and from −8.29 to +7.56 at Sn2. An NQR line leaves out the hyperfine field of that order, which would split it.", "Where the asymmetry is near 1, Vzz's sign and axis say little.", "The remaining notes are on the crystal's structure and ground state.", "The magnetic order is undecided, since the lowest states are too close to rank with confidence. DFT often gives a metal weak moments that the real one lacks, so this one's may not be real.", "In its magnetic order, a distortion shifts atoms by up to 0.01 Å, which is averaged out in the structure that is given."]}, "run_times": {"this_property": ["r²SCAN single point with electric field gradients, 2 runs (36 atoms, spin-polarised): 3.7 min (81 k-points) and 6.3 min (245 k-points) on 16 vCPUs (AMD EPYC).", "r²SCAN single point (36 atoms, 180 k-points, spin-polarised): 6.2 min on 16 vCPUs (AMD EPYC).", "Together these used 4.3 vCPU-hours."]}}